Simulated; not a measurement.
{"formula": "NaSbCl2F4", "space_group": "P4_2/m", "property": "Bader charges", "method": {"name": "r²SCAN, with Bader's analysis of the density", "program": "our DFT code", "known_error": "In our tests on over 100 crystals, our DFT code's and VASP's mean charges of an element differed by 0.01 e in the median, and by about 0.3 e at most, in perchlorates, where our DFT code's match a calculation with all the electrons."}, "notes": ["A Bader charge is not an oxidation state: in a salt it's usually smaller, and in an alloy it also counts how the atoms share the space.", "Our own script averages the atoms' charges, and gives any maximum of the density on a bond between two like atoms of a non-metal or metalloid to those atoms.", "The values leave out spin–orbit coupling.", "The remaining notes are on the crystal's structure and ground state.", "The gap of a halide in r²SCAN is typically 25 to 35% too narrow, by our tests."], "structure": {"cell": {"a": 5.763, "c": 9.646}, "sites": [["Na", "2e", 0, 0, 0.25], ["Sb", "2c", 0, 0.5, 0], ["Cl", "4j", 0.3011, 0.2312, 0], ["F", "8k", 0.149, 0.6813, 0.1412]], "relaxed_in": "r²SCAN", "starting_structure": "a calculated one, made by putting other elements into a structure from the Materials Project or the Crystallography Open Database and relaxing it with the learned potential PET-OMat"}, "values": {"mean_charges_e": {"Na": 0.92, "Sb": 3.07, "Cl": -0.53, "F": -0.73}, "mean_basin_volumes_Å3": {"Na": 9.2, "Sb": 9.4, "Cl": 32.6, "F": 17.1}}, "ground_state": {"method": "r²SCAN", "program": "our DFT code", "energy_above_hull_meV_per_atom": 14, "magnetic_order": "none"}, "notes_on_the_results": {"notes": ["The basins leave out 5% of the cell, where the density is under 0.001 electrons per bohr³."]}, "run_times": {"this_property": ["Our DFT code, r²SCAN single point with Bader charges (16 atoms, 128 k-points): 31 s on 4 vCPUs (Intel Xeon)."]}}